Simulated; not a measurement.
{"formula": "NdCo9Si4", "space_group": "I4/mcm", "property": "magnetic ground state among collinear orders", "method": {"name": "r²SCAN", "program": "our DFT code", "known_error": "On metals of V to Ni other than oxides and halides in our tests, it told rightly whether a magnet has a net moment or is an antiferromagnet in 82 of 96, made strong magnets' net moments 14% too large on average, and gave moments to 13 of 22 that have no magnetic order. Its competing phases and elements may have used any of our builds. Put on one zero, their energies agreed within 0.13 meV per atom in nine of ten, but about one magnetic run in fifty ended in another state."}, "notes": ["The moments are spins alone, and a site's is that within a sphere whose radius is about 0.4 of its atom's shortest bond.", "A label such as Co1 counts that element's sites, in the structure's order.", "The polarisation is averaged over about 0.1 eV.", "Moments that are too large can reverse the polarisation's sign, as they do in iron.", "Nd is calculated as trivalent, with its 4f electrons held in the core, so their moment and levels are left out. Its PAW file is pslibrary's, regenerated with an added f projector that was set by agreement with VASP.", "In our tests r²SCAN made most magnetic metals' net moments too large, a few by over half. A weak moment can be several times too large, and even a large one may not be real."], "caution": "Some of these results are doubtful; see the notes after them.", "values": {"magnetic_order_without_4f_moments": "ferromagnetic", "kind_of_order_is_decided_in_this_method": true, "net_moment_without_4f_moments_μB_per_formula_unit": 10.12, "magnetisation_without_4f_moments_T": 0.69, "site_moments_without_4f_moments_μB": {"Nd": -0.06, "Co1": 1.25, "Co2": 1.65, "Co3": 0.86, "Si": -0.05}, "spin_polarisation_at_fermi_level_percent_without_4f_moments": 47, "list_of_orders": [{"order": "parallel spins", "energy_meV_per_magnetic_atom": 0}, {"order": "spins opposed in none of the Co2–Co2 pairs at 2.26 Å, none of the Co1–Co2 pairs at 2.39 Å, none of the Co1–Co3 pairs at 2.51 Å and half of the Co3–Co3 pairs at 2.55 Å", "energy_meV_per_magnetic_atom": 12.1}, {"order": "spins opposed in none of the Co2–Co2 pairs at 2.26 Å, none of the Co1–Co2 pairs at 2.39 Å, none of the Co1–Co3 pairs at 2.51 Å and all of the Co3–Co3 pairs at 2.55 Å", "energy_meV_per_magnetic_atom": 23}, {"order": "spins opposed in all of the Co2–Co2 pairs at 2.26 Å, none of the Co1–Co2 pairs at 2.39 Å, none of the Co1–Co3 pairs at 2.51 Å and none of the Co3–Co3 pairs at 2.55 Å", "energy_meV_per_magnetic_atom": 121}]}, "structure": {"cell": {"a": 7.693, "c": 11.574}, "sites": [["Nd", "4a", 0, 0, 0.25], ["Co", "4d", 0, 0.5, 0], ["Co", "16k", 0.068, 0.1967, 0], ["Co", "16l", 0.1281, 0.6281, 0.3199], ["Si", "16l", 0.1675, 0.6675, 0.1242]], "relaxed_in": "r²SCAN", "starting_structure": "a calculated one from the Materials Project"}, "ground_state": {"method": "r²SCAN", "program": "our DFT code", "energy_above_hull_meV_per_atom": 0}, "notes_on_the_results": {"notes": ["By their coarse meshes of k-points, the list's energies can be several meV off.", "This is the lowest state found from 21 collinear starts. The list's distances and energies, per Co, are from rougher runs with fewer k-points, on the structure relaxed from parallel spins. With the two compared states relaxed and with the full k-points, the best other state of short period (spins opposed in none of the Co2–Co2 pairs at 2.26 Å, none of Co1–Co2 at 2.39 Å, none of Co1–Co3 at 2.51 Å and all of Co3–Co3 at 2.55 Å) lies 20 meV per Co higher. An order that turns over less often, as with two layers up and two down, or unevenly, as with one spin in four, lies closer to parallel spins, at +11.0 meV per Co with the full k-points, but isn't counted as the best other state. The list leaves out further states, from +25 up.", "The minority spin has a gap of 0.10 eV, with the Fermi level within 0.05 eV of its lower edge."]}}